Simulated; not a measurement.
{"material": "amorphous Sb₅₅As₉Se₁₉Te₁₇", "family": "selector and phase-change alloys", "design": {"base": "Sb", "second": "Se", "second_percent": 19, "third": "As", "third_percent": 9, "fourth": "Te", "fourth_percent": 17}, "nominal_atomic_percent": {"As": 9.0, "Sb": 55.0, "Se": 19.0, "Te": 17.0}, "method": "One cell of this glass, which learned potentials quenched from the melt and DFT then relaxed. One cell's values scatter about the glass's. The melts were cooled under a load, which was chosen to bring six trial glasses near their measured densities. So fast a quench leaves more disorder than a real glass has, and the composition may really crystallise or unmix. VASP then calculated the cells in r²SCAN+rVV10 at one k-point, without spin. A cell counts as relaxed if no force is over 0.15 eV/Å. A learned potential proposes how the ions follow a strain or a field, and directions in which it slides are pinned. That can leave one cell's modulus a fifth too high. The moduli are Voigt's averages, an upper bound. Neighbours are counted within 0.4 Å of the sum of their covalent radii but not across four-membered rings, and their means are over the atoms. The mean bond length averages each kind of bond's median. The formation energy is from the elements' crystals and molecules, whose runs had their own cutoff and k-meshes, with no correction. The electrons' responses are plain r²SCAN's. The spectrum is of independent electrons on a finer mesh, with the empty bands raised by HSE06's shift. Tauc's line is fitted where α is 100,000 to 400,000 per cm. The index is at 1550 nm, from that spectrum alone. The index leaves out the defects' absorption, below the Tauc gap or under 0.25 eV in r²SCAN. A nearly gapless cell's index can be a fifth from the others'.", "check_against_measurements": {"summary": "Against measurements on chalcogenide films and glasses, this method's mean error, and its root-mean-square error in a change, were: density 3% low and 4% (32 cases, and 1 with no value); Young's modulus 14% low and 20% (32 cases); index 7% high and 11% (18 cases); dielectric constant κ 4% high and 24% (8 cases, and 2 with no value); Tauc gap 22% low and 29% (27 cases). Over amorphous materials of all sorts, they were 1% high and 2% for 50 bond lengths, and 1% high and 13% for 53 coordination numbers. Between like materials the Tauc gap did no better than predicting no change. There were too few cases to judge dielectric constant κ. No formation energy or thermal conductivity was compared.", "properties": {"density": {"bar": "met", "least_change_taken_as_resolved": "10%"}, "Young's modulus": {"bar": "missed, with an error in a change of 20%, against a bar of 13% and 44% for predicting no change", "least_change_taken_as_resolved": "22%"}, "refractive index": {"bar": "missed, with an error in a change of 11%, against a bar of 3.5% and 22% for predicting no change", "least_change_taken_as_resolved": "13%"}, "mean bond length": {"bar": "missed, with an error in a change of 2.7% among films, against a bar of 2% and 22% for predicting no change", "least_change_taken_as_resolved": "4%"}, "mean coordination number": {"bar": "missed, with an error in a change of 13% (15% among films), against a bar of 10% and 69% for predicting no change", "least_change_taken_as_resolved": "17%"}}, "failed": {"Tauc gap, between like materials": "an error in a change of 29%, against a bar of 9% and 24% for predicting no change"}}, "atoms_in_the_cell": {"As": 9, "Sb": 55, "Se": 19, "Te": 17}, "density_g_per_cm3": 5.715, "youngs_modulus_gpa": 22.166, "mean_coordination": 2.74, "mean_bond_length_angstrom": 2.79, "formation_energy_ev_per_atom": 0.009, "bulk_modulus_gpa": 18.323, "shear_modulus_gpa": 8.536, "failures": [], "structure_from_the_learned_potential": {"cubic_cell_side_angstrom": 14.51, "positions_angstrom": {"As": [[2.91, 10.056, 5.432], [1.792, 2.733, 8.836], [12.951, 1.453, 9.668], [4.624, 4.848, 9.976], [6.489, 6.066, 6.542], [9.36, 1.059, 9.512], [2.423, 8.782, 9.889], [9.202, 5.45, 4.155], [1.156, 2.522, 13.031]], "Sb": [[9.584, 5.935, 13.943], [11.466, 8.952, 12.51], [8.634, 7.494, 5.782], [3.035, 1.185, 0.554], [9.412, 1.323, 3.579], [4.52, 8.748, 11.679], [11.046, 3.223, 5.148], [0.07, 14.136, 2.531], [0.786, 7.704, 2.879], [14.252, 0.13, 13.064], [8.481, 12.504, 8.202], [3.663, 2.075, 11.051], [6.73, 3.832, 1.217], [10.568, 12.721, 2.143], [5.244, 1.033, 2.655], [6.749, 11.298, 0.126], [1.162, 9.009, 7.186], [7.279, 5.341, 10.278], [14.455, 3.456, 10.669], [6.336, 12.751, 6.268], [12.475, 11.749, 13.093], [2.106, 6.393, 0.564], [12.168, 4.192, 2.654], [13.222, 8.93, 5.591], [14.19, 11.352, 3.365], [11.031, 3.15, 8.89], [0.705, 8.345, 13.174], [5.613, 0.788, 9.318], [1.882, 13.974, 4.781], [1.287, 6.55, 10.979], [7.073, 6.298, 2.64], [9.636, 12.098, 13.917], [12.449, 10.82, 7.713], [7.768, 4.045, 7.705], [3.344, 7.592, 4.309], [4.66, 7.115, 8.326], [4.738, 10.027, 1.941], [1.613, 13.237, 0.29], [12.248, 6.164, 6.135], [3.778, 5.977, 12.283], [4.576, 12.501, 13.133], [0.968, 0.212, 8.504], [10.095, 10.329, 4.958], [3.521, 11.673, 9.051], [11.893, 12.542, 5.405], [7.717, 11.707, 3.949], [1.21, 2.997, 2.329], [5.057, 10.223, 7.051], [9.914, 6.726, 11.2], [11.195, 0.381, 11.361], [7.309, 8.962, 13.02], [9.259, 0.497, 13.957], [0.565, 3.576, 6.51], [5.302, 4.951, 4.448], [0.364, 10.352, 11.03]], "Se": [[12.952, 8.827, 10.191], [6.476, 9.419, 3.859], [13.597, 5.199, 8.127], [1.336, 10.082, 1.802], [11.046, 6.531, 3.008], [13.001, 7.453, 14.135], [6.901, 7.876, 9.56], [11.823, 12.474, 10.638], [7.159, 5.1, 13.468], [3.478, 14.007, 7.745], [3.327, 4.452, 1.913], [10.212, 6.696, 7.697], [14.467, 4.927, 3.808], [0.504, 11.518, 7.948], [3.179, 10.258, 13.378], [0.025, 4.086, 14.428], [9.415, 10.188, 7.505], [7.373, 14.344, 1.388], [12.218, 10.747, 1.779]], "Te": [[10.063, 14.252, 6.617], [1.889, 14.03, 11.174], [13.307, 1.4, 5.752], [5.23, 1.321, 13.321], [8.965, 10.409, 11.264], [2.868, 2.093, 4.696], [7.086, 2.239, 4.883], [7.605, 2.202, 11.059], [2.33, 6.165, 6.529], [4.241, 12.998, 3.494], [5.854, 12.078, 10.652], [5.119, 2.995, 7.57], [11.22, 4.233, 11.532], [9.35, 8.6, 0.518], [11.858, 0.475, 0.876], [9.451, 3.15, 1.344], [4.852, 7.463, 0.791]]}}, "structure_relaxed_by_dft": {"cubic_cell_side_angstrom": 14.748, "positions_angstrom": {"As": [[3.076, 10.546, 5.549], [1.789, 2.66, 9.016], [13.026, 1.35, 9.546], [4.496, 5.104, 9.951], [6.682, 5.874, 6.747], [9.49, 1.053, 9.714], [1.81, 8.318, 10.039], [9.29, 5.562, 4.338], [0.975, 2.369, 13.139]], "Sb": [[9.622, 6.085, 14.225], [11.437, 9.122, 12.543], [8.683, 7.521, 6.078], [3.069, 1.249, 0.714], [9.68, 1.408, 3.591], [4.129, 8.974, 11.278], [11.364, 3.307, 5.208], [0.117, 14.384, 2.679], [1.21, 8.147, 3.028], [14.355, 0.004, 13.414], [8.704, 12.758, 8.343], [3.662, 1.846, 11.368], [6.915, 3.824, 1.348], [10.898, 13.112, 2.034], [5.103, 0.969, 2.871], [6.755, 11.672, 0.157], [1.319, 9.095, 7.094], [7.14, 5.48, 10.525], [14.541, 3.262, 10.783], [6.54, 13.051, 6.406], [12.542, 11.866, 13.238], [2.378, 6.708, 0.759], [12.389, 4.509, 2.737], [13.501, 9.079, 5.606], [14.402, 11.589, 3.38], [11.112, 3.179, 9.122], [0.462, 8.412, 13.612], [5.739, 0.651, 9.65], [1.932, 14.133, 4.935], [1.054, 6.342, 11.689], [7.043, 6.229, 2.951], [9.83, 12.486, 14.11], [12.689, 10.884, 7.749], [7.839, 3.95, 8.138], [3.814, 8.314, 4.298], [4.875, 7.228, 8.272], [4.918, 10.163, 1.955], [1.666, 13.536, 0.414], [12.547, 6.303, 6.208], [3.88, 6.254, 12.333], [4.478, 12.66, 13.345], [1.056, 0.12, 8.693], [10.193, 10.592, 5.02], [3.691, 11.838, 9.271], [12.07, 12.731, 5.495], [7.938, 12.148, 4.028], [1.198, 3.245, 2.18], [5.245, 10.543, 7.16], [9.94, 6.651, 11.425], [11.475, 0.313, 11.404], [7.233, 9.463, 13.037], [9.569, 0.741, 14.169], [0.618, 3.763, 6.79], [5.443, 4.581, 4.75], [0.258, 10.166, 11.16]], "Se": [[12.925, 8.816, 10.362], [6.843, 9.791, 3.765], [13.853, 5.314, 8.29], [1.419, 10.485, 1.827], [11.099, 6.773, 3.233], [12.881, 7.675, 14.363], [7.235, 7.879, 9.52], [12.093, 12.615, 10.732], [7.26, 5.072, 13.835], [3.553, 14.143, 7.938], [3.412, 4.646, 2.1], [10.5, 6.788, 7.796], [14.723, 5.185, 3.723], [0.558, 11.4, 8.166], [3.106, 10.349, 13.225], [0.009, 4.038, 14.589], [9.62, 10.443, 7.577], [7.81, 0.073, 1.227], [12.448, 11.053, 1.72]], "Te": [[10.328, 14.504, 6.779], [1.957, 14.194, 11.368], [13.64, 1.619, 5.816], [5.224, 1.179, 13.647], [9.084, 10.781, 11.375], [3.015, 1.99, 4.699], [7.381, 2.14, 5.063], [7.719, 1.934, 11.444], [2.898, 6.161, 6.077], [4.265, 13.088, 3.678], [5.963, 12.385, 10.952], [5.315, 2.76, 7.744], [11.389, 4.266, 11.784], [9.116, 8.786, 0.291], [12.269, 0.668, 0.878], [9.676, 3.343, 1.467], [5.052, 7.669, 0.6]]}}, "run_times": ["melt and quench on a learned NEP in LAMMPS, and an anneal on PET-MAD-S 1.6, 6 runs (100 atoms): 1,033 to 1,363 s each on 4 vCPUs (AMD EPYC).", "r²SCAN+rVV10 relaxation in VASP, 6 runs (100 atoms): 889 to 2,038 s each on 16 vCPUs (AMD EPYC, Intel Xeon).", "r²SCAN response to a field in VASP, with no result, 3 runs: 78 to 8,505 s each on 16 vCPUs (AMD EPYC).", "r²SCAN+rVV10 elastic constants in VASP, 6 runs (100 atoms): 782 to 1,693 s each on 16 vCPUs (AMD EPYC, Intel Xeon).", "HSE06 levels in VASP, 4 runs (100 atoms): 207 to 260 s each on 16 vCPUs (AMD EPYC).", "r²SCAN optical spectrum in VASP, 4 runs (100 atoms): 599 to 1,448 s each on 16 vCPUs (AMD EPYC, Intel Xeon).", "r²SCAN response to a field in VASP (100 atoms): 5,285 s on 16 vCPUs (AMD EPYC)."]}